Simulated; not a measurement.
{"formula": "KDy(C2O4)(SO4)·H2O", "space_group": "P2_1/c", "property": "effective masses", "method": {"name": "r²SCAN+rVV10 without spin–orbit coupling or phonons, as the bare bands' conductivity masses, averaged over each edge's carriers at 300 K", "program": "Our DFT code and BoltzTraP2 26.3.1"}, "notes": ["A carrier's mass is the harmonic mean over directions.", "The distance to the next band is the least at one k-point, among the states within 0.1 eV of the edge.", "A density-of-states mass gives the effective density of states at 300 K, and can lie under the conductivity mass where a band isn't parabolic.", "Real 4f levels, which are left out, can lie within the gap, and then take the place of a band edge.", "Values are capped at 50 mₑ. A heavier mass is only rough, and the interpolation's noise can make it far too light.", "The remaining notes are on the crystal's structure and ground state.", "Dy is calculated as trivalent, with its 4f electrons held in the core, so their moment and levels are left out. Its PAW file is pslibrary's, regenerated with an added f projector that was set by agreement with VASP.", "The gap in r²SCAN+rVV10 is usually too narrow, but the 4f levels that are left out, above all Pr's and Tb's, can really lie inside a wide gap, and make the real one narrower still."], "caution": "Some of these results are doubtful; see the notes after them.", "values": {"electron_mass_mₑ": 3.8, "electron_masses_by_direction_mₑ": {"along b": 1.7, "at 7° from the normal to the bc plane": 10, "at 7° from c": 12}, "electron_density_of_states_mass_mₑ": 4.4, "effective_density_of_conduction_states_at_300_K_per_cm3": 2.3e+20, "conduction_bottom_at": "Γ", "distance_to_the_next_conduction_band_eV": 0.0, "hole_mass_mₑ": 19, "hole_masses_by_direction_mₑ": {"along a": 6.8, "along b": "over 50", "normal to the ab plane": "over 50"}, "hole_density_of_states_mass_mₑ": 14, "effective_density_of_valence_states_at_300_K_per_cm3": 1.3e+21, "valence_top_at": "Γ", "distance_to_the_next_valence_band_eV": 0.0}, "structure": {"cell": {"a": 6.498, "b": 8.449, "c": 14.422, "beta": 112.99}, "sites": [["K", "4e", 0.0373, 0.1515, 0.3027], ["Dy", "4e", 0.3305, 0.2441, 0.5858], ["H", "4e", 0.0345, 0.0366, 0.9213], ["H", "4e", 0.2695, 0.4666, 0.4172], ["C", "4e", 0.3658, 0.5333, 0.733], ["C", "4e", 0.4114, 0.0377, 0.7791], ["S", "4e", 0.2636, 0.6655, 0.0273], ["O", "4e", 0.0531, 0.7426, 0.9611], ["O", "4e", 0.1767, 0.093, 0.945], ["O", "4e", 0.2168, 0.052, 0.1707], ["O", "4e", 0.2467, 0.0069, 0.5033], ["O", "4e", 0.2627, 0.1279, 0.723], ["O", "4e", 0.3024, 0.6888, 0.1336], ["O", "4e", 0.348, 0.609, 0.804], ["O", "4e", 0.3943, 0.5538, 0.345], ["O", "4e", 0.4502, 0.7365, 0.0073]], "relaxed_in": "r²SCAN+rVV10", "starting_structure": "a measured one from the Crystallography Open Database"}, "ground_state": {"method": "r²SCAN+rVV10", "program": "our DFT code", "energy_above_hull_meV_per_atom": 14, "magnetic_order_without_4f_moments": "none"}, "notes_on_the_results": {"notes": ["Holes, whose edge lies at Γ: 6.75 mₑ along a, 100 along b and 270 normal to the ab plane, with a harmonic mean of 18.5. Their density-of-states mass, with all bands and valleys, is 13.6 mₑ. At the edge's own wavevector, the next band lies 0.02 eV lower. Among the states within 0.1 eV of the edge, that vertical distance falls to zero.", "The remaining notes are on the crystal's structure and ground state.", "Its volume ends 7% smaller than in the measured structure from which it began."], "on_the_method": {"known_error": "We have no test on bands as narrow as its electrons' and holes', whose masses depend strongly on the functional, and whose real carriers often hop as small polarons."}}, "run_times": {"this_property": ["Our DFT code, r²SCAN+rVV10 single point with band energies, 5 runs (64 atoms, 18 k-points): from 42 s (bands at 28 k-points) to 3.7 min (bands at 320 k-points) on 16 vCPUs, summing to 11 min.", "BoltzTraP2, band interpolation and Boltzmann transport (64 atoms, 16 bands, 392 irreducible k-points): 5 s on 4 vCPUs (AMD EPYC).", "Together these used 3.0 vCPU-hours."]}}